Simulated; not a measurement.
{"formula": "Zr4AuC2Sb", "space_group": "P-6m2", "property": "optical response and colour of a metal", "method": {"name": "r²SCAN", "program": "dft", "known_error": "In our tests on 21 metals, its reflectance near 633 nm missed the measured one by 4 percentage points in the median, but by 19 to 28 in copper, TiN and AuAl₂, and in an earlier test by 38 in VN."}, "notes": ["The spectrum is that of independent particles, without local fields or spin–orbit coupling. The free electrons' damping isn't calculated, but taken as 0.1 eV. The transitions between bands are smeared by 0.1 eV, and their lifetimes, which would smooth peaks and dips, are left out.", "A reflectance is a flat surface's at normal incidence, and the colour is that of its mirror reflection in daylight. They and ε are means over polarisations. The film is free-standing and has that mean ε, and the sunlight is AM1.5G. The sphere is far smaller than the wavelength, and a value for a range is a mean over photon energy. The dip is the lowest clear local minimum from 390 to 750 nm, and its place is only rough.", "The lowest plasmon is taken as the first energy at which ε₁ rises through zero with an ε₂ under 2, or under 5 if that zero is sharp. The strongest peak of energy loss can lie far higher. Over 8 eV ε₁ often grazes zero, so the plasmon can be many eV wide, and another zero could have counted. Its energy hasn't been tested against measurement."], "values": {"unscreened_plasma_energy_of_free_electrons_eV": 3.63, "least_unscreened_plasma_energy_over_polarisations_eV": 2.65, "polarisation_of_plasmon_and_onset": "across c", "lowest_plasmon_eV": 16.21, "interband_onset_eV": null, "reflectance_percent": {"450 nm": 43, "550 nm": 48, "633 nm": 52, "650 nm": 52}, "permittivity_at_633_nm": {"ε1": -2.1, "ε2": 16}, "dip_in_reflectance": {"wavelength_nm": 510, "reflectance_percent": 40}, "interband_ε2": {"0.5 eV": 99, "0.75 eV": 52, "1 eV": 36, "1.25 eV": 27, "1.5 eV": 21, "2 eV": 15, "3 eV": 13, "5 eV": 9.6}, "plasmonic_quality_−ε1/ε2_at_633_nm": 0.14, "colour_CIELAB": {"L*": 74, "a*": 4, "b*": 5, "C*": 7}, "sunlight_absorbed_by_an_opaque_piece_percent": 43, "daylight_through_a_10_nm_film_percent": 34, "width_of_hyperbolic_range_eV": 0.0, "absorption_of_a_small_sphere_in_water_um2_per_um3": {"400 to 700 nm": 17, "700 to 1350 nm": 6.1}, "mean_interband_ε2_from_800_to_2500_nm": 42}, "structure": {"cell": {"a": 3.388, "c": 14.075}, "sites": [["Zr", "2g", 0, 0, 0.3356], ["Zr", "2h", "1/3", "2/3", 0.1568], ["Au", "1a", 0, 0, 0], ["C", "2i", "2/3", "1/3", 0.2471], ["Sb", "1d", "1/3", "2/3", 0.5]], "relaxed_in": "r²SCAN", "starting_structure": "a calculated one from the Open Quantum Materials Database"}, "ground_state": {"method": "r²SCAN", "program": "dft", "energy_above_hull_meV_per_atom": 64, "magnetic_order": "none"}, "notes_on_the_results": {"notes": ["The free electrons' plasma energy is 3.63 eV (4.0 across c and 2.6 along c). The plasmon is given for light polarised across c, where the crystal conducts best. That polarisation's ε₁ first rises through zero at 2.41 eV, but with an ε₂ of 12 that is too damped to count as a plasmon. The lowest zero that is sharp, or has little loss, is the plasmon at 16.21 eV.", "For light polarised across c, the ε₂ of the transitions between bands is already over 1 at 0.3 eV, the lowest energy that is looked at, so no onset is given. A clear window, in which it stays under 1 just above the plasmon, is looked for only where the plasmon lies under 5 eV.", "At 633 nm, by axis, ε is −4.0 + 18i across c and 1.6 + 11i along c. Depending on the polarisation, it reflects 57% across c and 41% along c, a contrast of 15 points by the unrounded values.", "Between 0.5 and 5 eV, a small sphere of it in water absorbs with its most prominent peak at 2.36 eV, where its cross-section for each volume is 20 μm² per μm³ and ε is −1.2 + 12i for the polarisation that absorbs most. By 5 eV that cross-section has risen further, to 49. The sphere's plasmon needs ε₁ near −3.5 and a small ε₂.", "From 3.57 eV to 5.88 eV, ε₁ is negative for one polarisation and positive for another, and that is the widest of several such stretches. But to count as hyperbolic it has to be larger in size than ε₂ in both, and no such range is 0.05 eV wide. Within that stretch it comes nearest at 5.27 eV, where ε is −2.4 + 8.0i across c and 3.3 + 11i along c."]}, "run_times": {"this_property": ["r²SCAN single point with independent-particle optics (8 atoms, 507 k-points, 108 bands, k·p interpolation between the k-points): 60 s on 4 vCPUs (Intel Xeon)."]}}